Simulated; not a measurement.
{"material": "amorphous La₀.₈Be₀.₂O₁.₄ on GaN", "family": "amorphous insulators on GaN and silicon carbide", "design": {"channel": "GaN", "host": "La", "guest": "Be", "share": 0.2, "nitrogen": 0}, "what": "one cell of amorphous La₀.₈Be₀.₂O₁.₄", "formula": "Be8La32O56", "method": "Quenched from the melt with the learned potential PET-MAD, which also gave the vibrations, and relaxed with its cell in r²SCAN (our DFT code). The gap with vibrations is from one snapshot, so its difference from the gap at rest is noisy. A gap is at Γ. It passes over one filled level for every 20 anions, and up to as many empty ones that are spread over fewer than ten atoms. The optical permittivity is from r²SCAN in VASP.", "check_against_measurements": {"summary": "Barriers for holes were compared with 18 photoemission values from three groups, mostly of simple oxides on GaN. A change of insulator within one group's values was 0.63 eV off, against 1.03 eV for predicting no change, but among the metal oxides alone it was hardly better than predicting no change. Barriers for electrons failed the same check (1.6 eV off, no better than no change), and oxynitrides, the interface's own dipole and the other properties are unchecked.", "properties": {"barrier for holes": {"bar": "missed, with an error in a change of 0.63 eV, where 0.5 was allowed and predicting no change gives 1.03", "least_change_taken_as_resolved": "0.65 eV"}}, "failed": {"barrier for electrons": "an error in a change of 1.63 eV, against a bar of 0.50 and 1.60 for predicting no change"}}, "known_limit": "Against 12 measured cases on GaN and SiC, ten of this method's conduction edges were within about 0.8 eV, as often high as low. MgO's was about 3 eV too low, and that of an oxide of Al and Ti 1.5 eV too high. So a change in the barrier for electrons between insulators was no better than predicting none.", "caveats": ["By our own rule, a cell is partly crystallised if its cations' strongest Bragg peak is over half a perfect crystal's. Glassy ones have 0.15 to 0.4 of it, and some lie between.", "The hybrid's gaps of these glasses can miss those of real films by about 2 eV either way. Silica's is 9.9 eV against a measured 8.9 (Afanas'ev and Stesmans, 2000), and MgO's barriers on GaN are 2.3 eV for holes and 0.1 for electrons, against a measured 1.2 and 2.8 (Supardan and colleagues, 2019)."], "quench_ps": 14.1, "partly_crystallised": false, "density_g_cm3": 5.723, "optical_permittivity_zz": 4.038, "gap_ev": {"r2scan": 3.413, "hse06": 4.399, "dielectric_dependent_pbe0": 5.119, "dielectric_dependent_pbe0_with_vibrations": 4.665}, "cations": {"Be": {"anions_around": 3.375, "median_bond_angstrom": 1.582}, "La": {"anions_around": 6.594, "median_bond_angstrom": 2.46}}, "largest_force_left_ev_angstrom": 0.046, "structure_from_learned_potential": {"lattice_angstrom": [[11.596, 0.0, 0.0], [0.0, 11.596, 0.0], [0.0, 0.0, 11.596]], "sites_fractional": [["La", 0.5617, 0.068, 0.453], ["O", 0.568, 0.1066, 0.6564], ["La", 0.6985, 0.7685, 0.4355], ["O", 0.9192, 0.6103, 0.9898], ["O", 0.3706, 0.4626, 0.7856], ["O", 0.7482, 0.2062, 0.0873], ["La", 0.2166, 0.5229, 0.6527], ["Be", 0.1817, 0.886, 0.8926], ["La", 0.9079, 0.9965, 0.3981], ["La", 0.0533, 0.3308, 0.3636], ["La", 0.5535, 0.5708, 0.1882], ["La", 0.7688, 0.2702, 0.5964], ["La", 0.3084, 0.6221, 0.9296], ["O", 0.6091, 0.273, 0.4715], ["O", 0.5047, 0.9107, 0.102], ["O", 0.2602, 0.7126, 0.6012], ["La", 0.927, 0.5366, 0.7782], ["O", 0.6226, 0.3661, 0.7168], ["Be", 0.7747, 0.7422, 0.6756], ["O", 0.8834, 0.0519, 0.1943], ["O", 0.5142, 0.963, 0.8247], ["O", 0.0741, 0.1383, 0.3648], ["O", 0.0082, 0.7925, 0.1159], ["O", 0.7992, 0.0838, 0.5442], ["La", 0.6792, 0.0192, 0.1581], ["O", 0.1826, 0.3416, 0.2063], ["La", 0.8734, 0.5296, 0.4831], ["La", 0.8791, 0.6634, 0.2027], ["O", 0.73, 0.5841, 0.3302], ["La", 0.0847, 0.719, 0.4372], ["O", 0.4096, 0.4965, 0.3257], ["O", 0.7271, 0.5246, 0.8817], ["O", 0.7377, 0.7723, 0.7966], ["O", 0.9092, 0.3644, 0.8998], ["O", 0.9609, 0.1383, 0.0037], ["La", 0.7479, 0.9898, 0.7318], ["O", 0.3449, 0.1856, 0.0851], ["O", 0.7642, 0.617, 0.6263], ["O", 0.0776, 0.9121, 0.4979], ["La", 0.6055, 0.7976, 0.9402], ["La", 0.2116, 0.8284, 0.1367], ["O", 0.8992, 0.7771, 0.3668], ["La", 0.4657, 0.2963, 0.6205], ["O", 0.8221, 0.8418, 0.6018], ["Be", 0.8825, 0.1759, 0.1134], ["O", 0.5474, 0.7323, 0.5759], ["O", 0.4287, 0.1759, 0.8278], ["Be", 0.5054, 0.0854, 0.7696], ["O", 0.9432, 0.2895, 0.1788], ["O", 0.2052, 0.935, 0.7623], ["La", 0.3318, 0.3268, 0.9311], ["O", 0.3745, 0.1877, 0.4379], ["O", 0.9359, 0.3953, 0.6367], ["O", 0.7362, 0.9471, 0.9724], ["O", 0.8556, 0.3455, 0.416], ["O", 0.1434, 0.2736, 0.9499], ["O", 0.0705, 0.7876, 0.896], ["La", 0.3773, 0.0206, 0.9784], ["O", 0.1415, 0.6217, 0.0612], ["O", 0.1614, 0.9868, 0.9965], ["O", 0.2411, 0.9975, 0.235], ["O", 0.7034, 0.9516, 0.3552], ["La", 0.7257, 0.301, 0.2698], ["O", 0.3576, 0.4759, 0.0638], ["La", 0.4018, 0.7194, 0.4432], ["La", 0.2364, 0.5361, 0.224], ["La", 0.7154, 0.3182, 0.9126], ["O", 0.0227, 0.6326, 0.6088], ["Be", 0.038, 0.6993, 0.0029], ["La", 0.5745, 0.5699, 0.7091], ["O", 0.573, 0.1505, 0.2666], ["Be", 0.4767, 0.8043, 0.178], ["O", 0.4035, 0.7058, 0.1213], ["La", 0.0387, 0.8489, 0.6927], ["Be", 0.3496, 0.4718, 0.4426], ["La", 0.1316, 0.146, 0.1344], ["O", 0.4707, 0.6984, 0.8207], ["La", 0.2375, 0.0319, 0.4285], ["O", 0.5795, 0.3806, 0.1697], ["O", 0.2381, 0.7283, 0.3162], ["O", 0.5352, 0.7647, 0.2923], ["O", 0.4153, 0.49, 0.5551], ["O", 0.2155, 0.4654, 0.4456], ["O", 0.7952, 0.1875, 0.7881], ["La", 0.935, 0.9391, 0.9935], ["O", 0.1244, 0.5124, 0.8351], ["O", 0.7084, 0.6609, 0.07], ["O", 0.0119, 0.5508, 0.3135], ["La", 0.9985, 0.1943, 0.8224], ["La", 0.3822, 0.8483, 0.7036], ["Be", 0.7811, 0.6001, 0.9749], ["O", 0.3977, 0.9213, 0.5013], ["La", 0.0387, 0.4218, 0.035], ["O", 0.3005, 0.8285, 0.9364], ["O", 0.9433, 0.9933, 0.7916], ["La", 0.4173, 0.2769, 0.2502]]}, "structure_after_r2scan": {"lattice_angstrom": [[11.472, -0.211, -0.079], [-0.211, 11.914, 0.249], [-0.079, 0.249, 11.501]], "sites_fractional": [["La", 0.5669, 0.0624, 0.4527], ["O", 0.5648, 0.1157, 0.6523], ["La", 0.7052, 0.7623, 0.4317], ["O", 0.9173, 0.6113, 0.9851], ["O", 0.3687, 0.4738, 0.7949], ["O", 0.7479, 0.203, 0.0799], ["La", 0.2141, 0.5251, 0.6549], ["Be", 0.1859, 0.8895, 0.8896], ["La", 0.9049, 0.9967, 0.4023], ["La", 0.0539, 0.3243, 0.3654], ["La", 0.5585, 0.5662, 0.1953], ["La", 0.7635, 0.2665, 0.5939], ["La", 0.3046, 0.6258, 0.9301], ["O", 0.6045, 0.2789, 0.4599], ["O", 0.499, 0.9091, 0.1079], ["O", 0.2625, 0.7117, 0.605], ["La", 0.9196, 0.5366, 0.7765], ["O", 0.6233, 0.3707, 0.7053], ["Be", 0.7691, 0.7464, 0.6749], ["O", 0.8837, 0.0564, 0.1976], ["O", 0.5203, 0.9703, 0.8252], ["O", 0.0717, 0.1368, 0.3774], ["O", 0.0093, 0.7916, 0.1116], ["O", 0.7842, 0.0842, 0.5378], ["La", 0.6788, 0.0193, 0.1576], ["O", 0.1871, 0.335, 0.2123], ["La", 0.871, 0.5222, 0.4827], ["La", 0.8841, 0.6568, 0.1987], ["O", 0.7317, 0.5819, 0.3292], ["La", 0.0839, 0.7266, 0.4365], ["O", 0.4093, 0.4844, 0.3272], ["O", 0.7205, 0.5215, 0.8819], ["O", 0.731, 0.7725, 0.7963], ["O", 0.9062, 0.3658, 0.9032], ["O", 0.9655, 0.1405, 0.0052], ["La", 0.745, 0.9887, 0.7329], ["O", 0.344, 0.1815, 0.0905], ["O", 0.7675, 0.6248, 0.6249], ["O", 0.076, 0.911, 0.5018], ["La", 0.6005, 0.7962, 0.9461], ["La", 0.2144, 0.8287, 0.1353], ["O", 0.901, 0.7764, 0.3587], ["La", 0.467, 0.2955, 0.6041], ["O", 0.8237, 0.8479, 0.602], ["Be", 0.8839, 0.1766, 0.1115], ["O", 0.5559, 0.7366, 0.5763], ["O", 0.4454, 0.1803, 0.8368], ["Be", 0.5123, 0.0929, 0.7718], ["O", 0.9442, 0.288, 0.1764], ["O", 0.2081, 0.9355, 0.7558], ["La", 0.3453, 0.3293, 0.9352], ["O", 0.3728, 0.1847, 0.4418], ["O", 0.9312, 0.3881, 0.648], ["O", 0.7405, 0.9392, 0.9801], ["O", 0.8563, 0.3424, 0.4149], ["O", 0.1503, 0.2825, 0.9388], ["O", 0.0724, 0.7922, 0.8951], ["La", 0.381, 0.0252, 0.9789], ["O", 0.1384, 0.6268, 0.066], ["O", 0.167, 0.9874, 0.9922], ["O", 0.2209, 0.9885, 0.2423], ["O", 0.7012, 0.9474, 0.3539], ["La", 0.7285, 0.2956, 0.2622], ["O", 0.3395, 0.475, 0.062], ["La", 0.4035, 0.7226, 0.4495], ["La", 0.2342, 0.5337, 0.2297], ["La", 0.707, 0.3168, 0.9068], ["O", 0.0225, 0.6245, 0.601], ["Be", 0.0356, 0.7016, 0.0007], ["La", 0.5696, 0.5727, 0.7124], ["O", 0.5746, 0.1475, 0.2656], ["Be", 0.4809, 0.7953, 0.1774], ["O", 0.4183, 0.6985, 0.1118], ["La", 0.0316, 0.8541, 0.6962], ["Be", 0.3507, 0.4713, 0.4472], ["La", 0.1344, 0.146, 0.1365], ["O", 0.4686, 0.7027, 0.82], ["La", 0.2361, 0.0298, 0.4339], ["O", 0.5802, 0.3801, 0.1619], ["O", 0.2415, 0.7187, 0.3138], ["O", 0.5382, 0.7549, 0.2938], ["O", 0.419, 0.4995, 0.5575], ["O", 0.2172, 0.452, 0.4541], ["O", 0.7859, 0.184, 0.7892], ["La", 0.941, 0.944, 0.9935], ["O", 0.1191, 0.5236, 0.8377], ["O", 0.7074, 0.6558, 0.0669], ["O", 0.0114, 0.5502, 0.3221], ["La", 0.99, 0.2072, 0.8199], ["La", 0.3826, 0.853, 0.7066], ["Be", 0.7773, 0.5996, 0.9712], ["O", 0.4005, 0.9208, 0.5003], ["La", 0.0495, 0.4221, 0.0279], ["O", 0.3052, 0.8349, 0.9354], ["O", 0.9434, 0.0001, 0.7877], ["La", 0.4179, 0.2771, 0.2557]]}, "run_times": ["r²SCAN and HSE06 on the channel's crystal in our DFT code (4 atoms): 11 s on 16 vCPUs (Intel Xeon).", "melt, quench and vibrations of the glass with PET-MAD, 6 runs (96 atoms): 1,559 to 2,398 s each on 4 vCPUs (AMD EPYC).", "r²SCAN relaxation of the glass in our DFT code, 6 runs (96 atoms): 263 to 1,312 s each on 16 vCPUs (Intel Xeon).", "levels of the glass in our DFT code, once with HSE06 and twice with dielectric-dependent PBE0, 6 runs (96 atoms): 370 to 572 s each on 16 vCPUs (Intel Xeon).", "melt and quench of the insulator on the channel with PET-MAD, 10 runs (285 atoms): 829 to 1,765 s each on 16 vCPUs (AMD EPYC, Intel Xeon).", "r²SCAN relaxation of the stack in our DFT code, 10 runs (375 atoms): 429 to 1,520 s each on 16 vCPUs (Intel Xeon)."]}